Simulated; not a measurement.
{"formula": "TiMnRhIr", "space_group": "F-43m", "property": "orbital make-up of the electronic states", "method": {"name": "r²SCAN, with Löwdin's projections of the states", "program": "our DFT code", "known_error": "In our tests on 61 crystals, our DFT code and VASP agreed within 0.05 eV on a centre and 1 point on a share nine times in ten, but another choice of orbitals often changes a share by 10 to 60% of itself, and typically moves a centre by 0.1 eV, or by 0.3 for an early metal's d and 0.7 for a metal's p."}, "notes": ["Our DFT code projects the states on free atoms' orbitals, made orthogonal by Löwdin's method, and our own script averages over energy, so counts and shares are approximate.", "A shell's centre is the mean energy of the middle 80% of its filled states, over all its element's atoms, and its marks are the means around their 10% and 90% points. Its count includes its share of the bonds, so a formally empty shell has one too.", "Energies are from the Fermi level, and states are counted down to −12 eV, or −17 for Ti 3d. A shell may have gaps between its marks, so its centre is a mean and needn't be a level. Weight in a distant band can pull a mark far out, and the centre too.", "Densities of states are of both spins, and are converged to about 5%, except beside narrow peaks and in dips. Those at the Fermi level are averaged over about 0.1 eV, so beside a steep edge they take in its tail.", "The rest of the states lies in shells that aren't named, such as most elements' outer s, or in no orbital, as between the atoms. Most metals' empty p shells aren't projected on, so their neighbours' counts and shares take in part of that weight.", "These states are calculated without spin–orbit coupling, which would split Ir 5d.", "The remaining notes are on the crystal's structure and ground state.", "r²SCAN can give a metal moments that are too large, or that the real one lacks, and can choose the wrong order."], "structure": {"cell": {"a": 6.132}, "sites": [["Ti", "4a", 0, 0, 0], ["Mn", "4b", 0.5, 0.5, 0.5], ["Rh", "4c", 0.25, 0.25, 0.25], ["Ir", "4d", 0.75, 0.75, 0.75]], "relaxed_in": "r²SCAN", "starting_structure": "a calculated one from the Alexandria database"}, "values": {"filled_shells": {"Ti 3d": {"electrons_per_atom": 2.8, "centre_eV": -3.07, "lower_mark_eV": -5.3, "upper_mark_eV": -0.9}, "Mn 3d": {"electrons_per_atom": 5.5, "centre_eV": -3.16, "lower_mark_eV": -5.1, "upper_mark_eV": -1.3}, "Rh 4d": {"electrons_per_atom": 8.4, "centre_eV": -3.36, "lower_mark_eV": -5.3, "upper_mark_eV": -1.6}, "Ir 5d": {"electrons_per_atom": 8.1, "centre_eV": -3.55, "lower_mark_eV": -5.3, "upper_mark_eV": -1.5}}, "states_at_the_fermi_level_per_eV_per_atom": 0.21, "mean_states_per_eV_per_atom_in_ranges_from_the_fermi_level": {"−1.5 to 0 eV": 0.56, "−0.3 to 0 eV": 0.11, "0 to 0.3 eV": 0.41, "0 to 1.5 eV": 1.02}, "shares_at_the_fermi_level_percent": {"Ti 3d": 41, "Rh 4d": 14, "Ir 5d": 12, "Mn 3d": 11, "the rest": 23}, "states_at_the_fermi_level_per_eV_per_atom_of_its_element": {"Ti 3d": 0.34, "Mn 3d": 0.089, "Rh 4d": 0.12, "Ir 5d": 0.099}}, "ground_state": {"method": "r²SCAN", "program": "our DFT code", "energy_above_hull_meV_per_atom": 0, "magnetic_order": "ferromagnetic"}, "notes_on_the_results": {"notes": ["Within 1.5 eV of the Fermi level the density of states, per eV and atom and averaged over about 0.1 eV, is highest (1.51) at +1.00 eV. Within 1.5 eV of the Fermi level it is lowest (0.094) at −0.20 eV."]}, "run_times": {"this_property": ["Our DFT code, r²SCAN single point with density of states (4 atoms, 10×10×10 k-mesh, 19×19×19 k-mesh for the density of states, spin-polarised): 51 s on 4 vCPUs (AMD EPYC)."]}}